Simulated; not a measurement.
{"formula": "MgNiGe2O6", "space_group": "C2/c", "property": "electric field gradients and quadrupole couplings", "method": {"name": "r²SCAN+U (U = 2.4 eV on Ni)", "program": "our DFT code", "known_error": "In our tests on 74 crystals, none a known magnet or with a U, 83 quadrupole couplings lay typically 10% from the measured ones, but small ones can be far off, and in four salts with nearly degenerate d orbitals Fe's Mössbauer splittings were mostly 1.6 to 3 times too large."}, "notes": ["The gradients are for atoms at rest. Vzz is the tensor's principal value of largest size. A coupling is the size of eQVzz/h, for the isotope's tabulated quadrupole moment Q (Stone, IAEA, INDC(NDS)-0833, 2021). A site's number counts its element's sites in the structure's order.", "The gradient at Ni is less sure than the known error says. In our repeats of gradients over 0.3 × 10²¹ V/m² that passed our other checks, our DFT code's and VASP's sizes differed by over a quarter at 17 of 48 sites of Ni and 12 of 44 of Ir, against 4% of all others.", "The gradients are those of the magnetic state, whose order, uneven filling of the orbitals or slight distortion can give a site a gradient or an asymmetry that the structure's symmetry forbids. Where it makes a site's atoms differ, the largest is given. An NQR line leaves out the hyperfine field of that order, which would split it.", "The remaining notes are on the crystal's structure and ground state.", "In our tests on oxides of divalent Mn or Ni, the gap in r²SCAN with a U was mostly too narrow, by up to 1.8 eV.", "r²SCAN+U can choose the wrong magnetic order, or give one to a crystal that really has none."], "caution": "Some of these results are doubtful; see the notes after them.", "structure": {"cell": {"a": 9.601, "b": 8.891, "c": 5.153, "beta": 100.7}, "sites": [["Mg", "4e", 0, 0.2328, 0.25], ["Ni", "4e", 0, 0.5913, 0.25], ["Ge", "8f", 0.199, 0.0947, 0.7936], ["O", "8f", 0.1162, 0.4095, 0.1306], ["O", "8f", 0.1173, 0.2439, 0.6186], ["O", "8f", 0.1383, 0.0704, 0.1017]], "relaxed_in": "r²SCAN+U (U = 2.4 eV on Ni)", "starting_structure": "a calculated one from the Materials Project"}, "values": {"sites": {"Mg": {"Vzz_1e21_V_per_m2": -1.79, "asymmetry": 0.14, "Vzz_axis": "towards a neighbouring O", "isotope": "25Mg", "quadrupole_coupling_size_MHz": 8.6, "highest_NQR_line_MHz": 2.57}, "Ni": {"Vzz_1e21_V_per_m2": -0.31, "asymmetry": 0.67, "isotope": "61Ni", "quadrupole_coupling_size_MHz": 1.22, "highest_NQR_line_MHz": 0.654}, "Ge": {"Vzz_1e21_V_per_m2": -10.9, "asymmetry": 0.44, "isotope": "73Ge", "quadrupole_coupling_size_MHz": 51.5, "highest_NQR_line_MHz": 8.44}, "O1": {"Vzz_1e21_V_per_m2": 9.7, "asymmetry": 0.25, "isotope": "17O", "quadrupole_coupling_size_MHz": 6.0, "highest_NQR_line_MHz": 1.78}, "O2": {"Vzz_1e21_V_per_m2": 11.2, "asymmetry": 0.47, "isotope": "17O", "quadrupole_coupling_size_MHz": 6.95, "highest_NQR_line_MHz": 2.0}, "O3": {"Vzz_1e21_V_per_m2": -10.9, "asymmetry": 0.83, "isotope": "17O", "quadrupole_coupling_size_MHz": 6.77, "highest_NQR_line_MHz": 1.84}}}, "ground_state": {"method": "r²SCAN+U", "program": "our DFT code", "energy_above_hull_meV_per_atom": 13, "magnetic_order": "antiferromagnetic"}, "notes_on_the_results": {"notes": ["Where the asymmetry is near 1, Vzz's sign and axis say little."]}, "run_times": {"this_property": ["Our DFT code, r²SCAN+U single point with electric field gradients (40 atoms, 96 k-points, spin-polarised): 73 s on 16 vCPUs (AMD EPYC)."]}}